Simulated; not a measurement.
{"formula": "Ba5O4", "space_group": "I4/m", "property": "optical response and colour of a metal", "method": {"name": "r²SCAN+rVV10", "program": "dft", "known_error": "In our tests on 21 metals, its reflectance near 633 nm missed the measured one by 4 percentage points in the median, but by 19 to 28 in copper, TiN and AuAl₂, and in an earlier test by 38 in VN."}, "notes": ["The spectrum is that of independent particles, without local fields or spin–orbit coupling. The free electrons' damping isn't calculated, but taken as 0.1 eV. The transitions between bands are smeared by 0.1 eV, and their lifetimes, which would smooth peaks and dips, are left out.", "A reflectance is a flat surface's at normal incidence, and the colour is that of its mirror reflection in daylight. They and ε are means over polarisations. The film is free-standing and has that mean ε, and the sunlight is AM1.5G. The sphere is far smaller than the wavelength, and a value for a range is a mean over photon energy. The dip is the lowest clear local minimum from 390 to 750 nm, and its place is only rough.", "The lowest plasmon is taken as the first energy at which ε₁ rises through zero with an ε₂ under 2, or under 5 if that zero is sharp. The strongest peak of energy loss can lie far higher."], "values": {"unscreened_plasma_energy_of_free_electrons_eV": 2.93, "least_unscreened_plasma_energy_over_polarisations_eV": 2.15, "polarisation_of_plasmon_and_onset": "along c", "lowest_plasmon_eV": 2.14, "interband_onset_eV": null, "width_of_clear_window_above_plasmon_eV": 2.05, "reflectance_percent": {"450 nm": 13, "550 nm": 11, "633 nm": 22, "650 nm": 25}, "permittivity_at_633_nm": {"ε1": 2.1, "ε2": 0.84}, "dip_in_reflectance": {"wavelength_nm": 520, "reflectance_percent": 10}, "interband_ε2": {"0.5 eV": 2.8, "0.75 eV": 1.3, "1 eV": 1.2, "1.25 eV": 1.0, "1.5 eV": 0.7, "2 eV": 0.72, "3 eV": 2.7, "5 eV": 2.4}, "colour_CIELAB": {"L*": 43, "a*": 16, "b*": 1, "C*": 16}, "sunlight_absorbed_by_an_opaque_piece_percent": 69, "daylight_through_a_10_nm_film_percent": 90, "width_of_hyperbolic_range_eV": 0.67, "absorption_of_a_small_sphere_in_water_um2_per_um3": {"400 to 700 nm": 7.3, "700 to 1350 nm": 23}, "mean_interband_ε2_from_800_to_2500_nm": 1.2}, "structure": {"cell": {"a": 8.808, "c": 5.542}, "sites": [["Ba", "2a", 0, 0, 0], ["Ba", "8h", 0.1868, 0.3896, 0], ["O", "8h", 0.0999, 0.701, 0]], "relaxed_in": "r²SCAN+rVV10", "starting_structure": "a calculated one from the Alexandria database"}, "ground_state": {"method": "r²SCAN+rVV10", "program": "dft", "energy_above_hull_meV_per_atom": 62, "magnetic_order": "none"}, "notes_on_the_results": {"notes": ["The free electrons' plasma energy is 2.93 eV (2.2 across c and 4.1 along c). The plasmon is given for light polarised along c, where the crystal conducts best. With the transitions between bands, the lowest plasmon lies at 2.14 eV, where that polarisation's ε₁ rises through zero and ε₂, with the free electrons' part, is 0.63. By axis, the lowest plasmons are: 1.10 eV across c and 2.14 eV along c.", "Up to 8 eV, the mean ε₂ of the transitions between bands has local peaks of 2.7 at 3.0 eV and 3.0 at 5.8 eV. For light polarised along c, the ε₂ of the transitions between bands is already over 1 at 0.3 eV, the lowest energy that is looked at, so no onset is given. But it falls under 1 higher up. Counting only energies below 5 eV, it stays there longest from 1.31 eV, and that stretch ends at 4.18 eV. It stays under 1 from the plasmon up to 4.18 eV, which is a clear window of 2.05 eV.", "At 633 nm, by axis, ε is 3.4 + 0.95i across c and −0.67 + 0.63i along c. Depending on the polarisation, it reflects 10% across c and 46% along c, a contrast of 37 points by the unrounded values.", "Between 0.5 and 5 eV, a small sphere of it in water absorbs with its most prominent peak at 1.57 eV, where its cross-section for each volume is 72 μm² per μm³ and ε is −3.4 + 0.79i for the polarisation that absorbs most. The sphere's plasmon needs ε₁ near −3.5 and a small ε₂.", "From 1.29 eV to 1.96 eV the crystal is hyperbolic: ε₁ is negative for one polarisation and positive for another, and in both larger in size than ε₂. The loss matters least at 1.72 eV, where ε is 3.0 + 0.93i across c and −2.1 + 0.65i along c. Its lower end is set by the positive ε₁, and just beyond it ε is 1.1 + 1.2i across c. Its upper end is set by the negative ε₁, and just beyond it ε is −0.62 + 0.63i along c."]}, "run_times": {"this_property": ["r²SCAN+rVV10 single point with independent-particle optics (9 atoms, 320 k-points, 86 empty bands): 20 min on 16 vCPUs (AMD EPYC)."]}}